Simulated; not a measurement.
{"formula": "LaScAu4", "space_group": "P4/mmm", "property": "relaxed structure and formation energy", "method": {"name": "r²SCAN", "program": "dft", "known_error": "On alloys and other crystals with few anions or none in our tests, it missed measured formation enthalpies by 0.05 eV per atom and volumes by 1.5% on average. Its competing phases and elements may have used any of our builds. Put on one zero, their energies agreed within 0.13 meV per atom in nine of ten, but about one magnetic run in fifty ended in another state."}, "notes": ["A learned potential took the relaxation's first steps, and DFT finished it. No distortion of lower symmetry was looked for, except any that an order of spins or orbitals brings, so the crystal may be unstable against one.", "The values with spin–orbit coupling rest on a further run, with no atom moved. All the others leave it out.", "The hull is built from a list of measured and predicted phases of these elements, in the same method. Most of those were relaxed by a learned potential and then loosely by DFT, which in a few left the potential's cell as it was.", "In our tests the cohesive energies of 22 transition metals missed by 0.4 eV per atom on average, and a compound carries its elements' errors in proportion.", "The states at the Fermi level are averaged over about 0.1 eV.", "A label such as Au1 counts that element's sites, in the structure's order.", "The formation energy is relative to double hcp La, hcp Sc (ferromagnetic in r²SCAN, unlike the real metal; the moments lower that metal by about 40 meV per Sc atom) and fcc Au.", "Our list of phases has no other structure of this formula, so none was compared."], "structure": {"cell": {"a": 3.686, "c": 9.263}, "sites": [["La", "1a", 0, 0, 0], ["Sc", "1d", 0.5, 0.5, 0.5], ["Au", "2g", 0, 0, 0.3483], ["Au", "2h", 0.5, 0.5, 0.1911]], "relaxed_in": "r²SCAN", "before_relaxation": {"source": "a calculated one from the Alexandria database", "space_group": "P4/mmm", "cell": {"a": 3.71, "c": 9.322}, "sites": [["La", "1a", 0, 0, 0], ["Sc", "1d", 0.5, 0.5, 0.5], ["Au", "2g", 0, 0, 0.3477], ["Au", "2h", 0.5, 0.5, 0.189]]}}, "values": {"formation_energy_eV_per_atom": -0.792, "energy_above_hull_meV_per_atom": 87, "cohesive_energy_eV_per_atom": 4.4, "band_gap_eV": 0.0, "states_at_fermi_level_per_eV_per_atom": 0.45, "unenhanced_sommerfeld_coefficient_mJ_per_K2_per_mol_of_atoms": 1.07, "density_g_per_cm3": 12.82, "volume_Å3_per_atom": 20.98, "magnetic_order": "none", "formation_energy_with_spin_orbit_eV_per_atom": -0.799, "band_gap_with_spin_orbit_eV": 0.0, "states_at_fermi_level_with_spin_orbit_per_eV_per_atom": 0.46, "dimensions_of_bonding": 3, "is_polar": false, "nearest_neighbours_Å": {"Au–Au": 2.81, "Sc–Au": 2.86, "La–Au": 3.15}, "neighbours": {"La": "10 Au (8 at 3.15 and 2 at 3.23 Å) and 4 La at 3.69 Å", "Sc": "10 Au (2 at 2.86 and 8 at 2.96 Å) and 4 Sc at 3.69 Å", "Au1": "5 Au (1 at 2.81 and 4 at 2.99 Å), 4 Sc at 2.96 Å and 1 La at 3.23 Å", "Au2": "1 Sc at 2.86 Å, 5 Au (4 at 2.99 and 1 at 3.54 Å) and 4 La at 3.15 Å"}, "lowest_mixture_of_other_formulas": [{"formula": "ScAu2", "space_group": "I4/mmm", "share_of_atoms": 0.5, "formation_energy_eV_per_atom": -0.874, "structure_is_from": "the Materials Project"}, {"formula": "LaAu2", "space_group": "P6/mmm", "share_of_atoms": 0.5, "formation_energy_eV_per_atom": -0.885, "structure_is_by_analogy": true}], "energy_above_that_mixture_meV_per_atom": 87}, "notes_on_the_results": {"notes": ["No lower state came from starting with parallel or opposed spins."]}, "run_times": {"relaxation_and_ground_state": ["The learned potential PET-MAD, first guess at the structure, which DFT may not use (6 atoms): 10 s on 4 vCPUs (Intel Xeon).", "r²SCAN single point, 10 runs: from 6 s (6 atoms, 256 k-points, light settings) to 25 s (12 atoms, 128 k-points, spin-polarised, light settings) on 4 vCPUs, summing to 2.2 min.", "r²SCAN relaxation (6 atoms, 294 k-points, 4 steps): 14 s on 4 vCPUs (AMD EPYC).", "r²SCAN relaxation (6 atoms, 726 k-points, 4 steps): 7 s on 16 vCPUs (AMD EPYC).", "r²SCAN single point with band energies (6 atoms, 384 k-points, bands at 178 k-points): 9 s on 4 vCPUs (AMD EPYC).", "r²SCAN single point with density of states (6 atoms, 144 k-points, 1,152-point k-mesh for the density of states): 9 s on 4 vCPUs (AMD EPYC).", "r²SCAN+SOC single point with density of states (6 atoms, 144 k-points, 1,152-point k-mesh for the density of states): 13 s on 16 vCPUs (AMD EPYC).", "Together these used 17 vCPU-minutes."]}}